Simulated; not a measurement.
{"formula": "ZrO2", "space_group": "Pca2_1", "property": "a dopant's or impurity's charge states, levels and formation energy", "of": {"defect": "Cl on O's site", "site": ["O", "4a", 0.1342, 0.4323, 0.3583]}, "series": ["Guests on O's site in ZrO2 (Pca2_1)", "Cl on O's site in different crystals"], "results": {"r²SCAN": {"method": {"name": "r²SCAN supercell at one k-point, searched from several starting structures in PBEsol, corrected for its size, and set against HSE06's band edges, with the energies of the states that are stable or nearly so from a larger supercell of 192 atoms", "program": "VASP 6.6.1 for the supercells and the alignment of the band edges, and our DFT code for the host's permittivities, gap in HSE06 and competing phases, with our own scripts for the search, the relaxations and the size correction", "known_error": "As it's run here, 16 levels of single donors were 0.12 eV from measured ones on average, or 39% of their mean depth. It gave no value for 4 more, which may be the harder ones. The tests of the method as it's run here weren't blind: the calculation, and our rules for which values count, were refined after results on those cases had been seen, though nothing was fitted to them. With earlier builds and no larger supercell, a blind test missed our pass mark on 20 donors, whose depths were 0.15 eV from measured ones on average (75% of the mean depth). Formation energies were checked only for 8 interstitial 3d metals in Si, and were 0.43 eV (16%) from measured ones on average, and mostly too low.", "formation_energies": "They are VASP's, all lowered by 0.15 eV, which is our DFT code's difference from it on single points at a charge of +1, each with its own elements. That is because VASP's PAW files here are lighter."}, "values": {"host_band_gap_in_HSE06_eV": 5.5, "stable_charges": [1, 0, -1], "further_charges_may_be_stable": true, "transition_levels": [{"charges": "+1/0", "rests_on": "the carrier's orbital in the distorted cell without it, which avoids self-interaction", "above_valence_band_eV": 4.75, "below_conduction_band_eV": 0.75, "kind": "electron localised at the defect"}, {"charges": "0/-1", "above_valence_band_eV": null, "below_conduction_band_eV": null}], "formation_energy_with_fermi_level_at_valence_band_top_eV": {"+1": -1.89, "0": 2.86, "-1": 7.9}, "formation_energy_with_fermi_level_in_mid_gap_eV": 0.86, "growth_for_these_energies": {"favours_the_defect": "most", "chemical_potentials_from_elements_at_0_K_eV": {"Cl": -2.72, "O": -5.37}, "in_equilibrium_with": ["solid ZrCl₂ from the Materials Project"]}, "unpaired_electrons": {"+1": 0, "0": 1, "-1": 0}, "capture_of_a_carrier": {"charge_before": 0, "captures": "hole", "zero_phonon_line_eV": 4.75, "relaxation_energy_eV": 0.69, "mean_phonon_energy_meV": 69, "huang_rhys_factor": 10.0, "classical_barrier_to_nonradiative_capture_eV": 5.98, "emission_peak_if_radiative_eV": 4.06, "emission_width_at_300_K_eV": 0.55}}, "bader_charges": {"method": "Bader's partition of r²SCAN's density in our DFT code, on VASP's structures and spins, in units of e. They are usually much smaller than formal charges.", "by_the_cell's_charge": {"+1": {"guest": -0.68, "atom_that_it_replaces": -1.34, "nearest_neighbours": [{"element": "Zr", "count": 3, "mean_charge": 2.64, "in_the_perfect_crystal": 2.69}, {"element": "O", "count": 6, "mean_charge": -1.34, "in_the_perfect_crystal": -1.34}]}, "−1": {"guest": -0.7, "atom_that_it_replaces": -1.34, "nearest_neighbours": [{"element": "Zr", "count": 3, "mean_charge": 2.54, "in_the_perfect_crystal": 2.69}, {"element": "O", "count": 6, "mean_charge": -1.34, "in_the_perfect_crystal": -1.34}]}, "−3": {"guest": -0.72, "atom_that_it_replaces": -1.34, "nearest_neighbours": [{"element": "Zr", "count": 3, "mean_charge": 2.38, "in_the_perfect_crystal": 2.69}, {"element": "O", "count": 7, "mean_charge": -1.35, "in_the_perfect_crystal": -1.35}]}}}, "second_code": {"method": "Our DFT code repeated the stable states in r²SCAN as single points on VASP's structures and spins, with its own PAW files and its own energies of the elements. It then searched each for a lower electronic state, with the spin free and the atoms held. The structures, the band edges, any change in a larger supercell and any hydrogen-like estimate are taken from the first calculation, so those aren't checked. For a localised carrier only the closed shell at its structure was repeated, since its energy is taken from that.", "levels_above_valence_band": {"(+1/0)": {"VASP_eV": 4.75, "dft_eV": 4.75, "difference_as_percent_of_the_gap": 0.0}}, "formation_energy_from_the_elements_in_mid_gap": {"VASP_eV": 3.66, "dft_eV": 3.51, "difference_as_percent": -4.1}, "search_by_charge": {"+1": "It found no state more than 0.05 eV lower.", "−1": "It found no state more than 0.05 eV lower.", "−3": "It found no state more than 0.05 eV lower."}}}, "HSE06": {"method": {"name": "HSE06 supercell at one k-point, with the atoms relaxed from where r²SCAN left them after a search in PBEsol, and corrected for its size, with r²SCAN's changes of energy in a larger supercell of 192 atoms", "program": "Our DFT code, after the semilocal runs in VASP 6.6.1, with our own scripts for the search, the relaxations and the size correction", "known_error": "As it's run here, 19 levels of single donors were 0.10 eV from measured ones on average, or 32% of their mean depth. It gave no value for 1 more, which may be the harder ones. The tests of the method as it's run here weren't blind: the calculation, and our rules for which values count, were refined after results on those cases had been seen, though nothing was fitted to them. With an earlier build of VASP, no larger supercell and the atoms held, a blind test missed our pass mark on 20 donors, whose depths were 0.13 eV from measured ones on average (59% of the mean depth)."}, "values": {"host_band_gap_eV": 5.53, "stable_charges": [1, 0, -1], "further_charges_may_be_stable": true, "transition_levels": [{"charges": "+1/0", "above_valence_band_eV": 4.96, "below_conduction_band_eV": 0.57}, {"charges": "0/-1", "above_valence_band_eV": 4.97, "below_conduction_band_eV": 0.56}], "capture_of_a_carrier": {"charge_before": 0, "captures": "hole", "zero_phonon_line_eV": 4.96, "relaxation_energy_eV": 0.78, "mean_phonon_energy_meV": 68, "huang_rhys_factor": 11.5, "classical_barrier_to_nonradiative_capture_eV": 5.57, "emission_peak_if_radiative_eV": 4.18, "emission_width_at_300_K_eV": 0.59}}}, "DD-RSH-CAM": {"method": {"name": "DD-RSH-CAM supercell at one k-point, with the atoms relaxed from where r²SCAN left them after a search in PBEsol, and corrected for its size, with r²SCAN's changes of energy in a larger supercell of 192 atoms", "program": "Our DFT code, after the semilocal runs in VASP 6.6.1, with our own scripts for the search, the relaxations and the size correction", "known_error": "As it's run here, 20 levels of single donors were 0.15 eV from measured ones on average, or 50% of their mean depth, and mostly too deep. The tests of the method as it's run here weren't blind: the calculation, and our rules for which values count, were refined after results on those cases had been seen, though nothing was fitted to them. With an earlier build of VASP, no larger supercell and the atoms held, a blind test missed our pass mark on 17 donors, whose depths were 0.19 eV from measured ones on average (79% of the mean depth)."}, "values": {"host_band_gap_eV": 6.48, "stable_charges": [1, -1], "further_charges_may_be_stable": true, "transition_levels": [{"charges": "+1/-1", "above_valence_band_eV": 5.6, "below_conduction_band_eV": 0.88}]}}}, "formation_energy_from_the_elements_in_mid_gap": {"about": "The guest comes from its element at 0 K, and any atom that it replaces returns to its own, so no compound limits their chemical potentials. The Fermi level is in the middle of HSE06's gap, and each method has its own lowest charge there. The elements have r²SCAN's structures and magnetic orders in each method, but for weak moments and moves worth under 0.05 eV, and any change that r²SCAN found in a larger supercell is added in each. Unless it's noted otherwise, the r²SCAN and rev-vdW-DF2 values are VASP's, shifted by our DFT code's difference from it on single points in r²SCAN. The HSE06 value comes from the same code and supercells as its levels, with no dispersion forces. The rev-vdW-DF2 value comes from single points in VASP on r²SCAN's structures and spins, at each charge within 0.5 eV of the lowest in r²SCAN. HSE06's and rev-vdW-DF2's formation energies haven't been checked against measurements.", "r²SCAN": {"program": "VASP, shifted towards our DFT code", "charge": 1, "energy_eV": 3.51}, "HSE06": {"program": "our DFT code", "charge": 1, "energy_eV": 3.46, "by_charge_with_fermi_level_at_valence_band_top_eV": {"+1": 0.69, "0": 5.66, "−1": 10.62}}, "rev-vdW-DF2": {"program": "VASP, shifted towards our DFT code", "charge": 1, "energy_eV": 3.45}, "agreement": {"on_the_sign": "they agree", "spread_eV": 0.06, "spread_as_percent_of_the_mean_size": 2}}, "explaining_quantities": {"about": "These are for the first supercell, and the charges that came out stable, except those whose energy is only an estimate. Each functional relaxes from the last one's structure, and stops once it's predicted to gain under 8 meV more (16 in r²SCAN, after its first step), so distances may be a few hundredths of an Å off its own minimum, or still the last one's. One k-point can split bonds that should be equal, by as much as 6% for a soft centre in a narrow gap, and so a splitting of that size doesn't show a real distortion. A guest's move off its site may be false too. Orbitals are Kohn–Sham ones at the supercell's one k-point, which misses the band edges, and count from that functional's own valence-band top with no correction for the cell's charge, so they aren't transition levels. The nearest atoms needn't all be bonded.", "host_band_edges_on_r²SCAN's_structure_with_the_mean_potentials_aligned": {"r²SCAN": {"valence_band_top_eV": 0.0, "conduction_band_bottom_eV": 4.39}, "HSE06": {"valence_band_top_eV": -0.73, "conduction_band_bottom_eV": 4.77}}, "host_static_permittivity_in_r²SCAN_principal_values": [21.9, 27.6, 28.1], "r²SCAN": {"moments_and_shares": "within VASP's atomic spheres", "nearest_atoms_of_the_replaced_atom_Å": {"Zr": [2.04, 2.16, 2.16], "O": [2.54]}, "by_charge": {"+1": {"no_atom_moved_in_this_functional": true, "nearest_atoms_Å": {"Zr": [2.39, 2.46, 2.52], "O": [2.57, 2.67, 2.73, 2.8, 2.82, 2.9, 2.98, 2.98]}, "guest_off_its_site_Å": 0.31, "largest_move_of_a_host_atom_Å": 0.42, "the_cell's_moment_μB": 0, "highest_filled_orbital": {"eV": -0.13, "percent_on_the_guest": 1}, "lowest_empty_orbital": {"eV": 4.33, "percent_on_the_guest": 0}}, "0": {"nearest_atoms_Å": {"Zr": [2.39, 2.46, 2.52], "O": [2.6, 2.7, 2.77, 2.83, 2.87, 2.88, 2.98]}, "guest_off_its_site_Å": 0.26, "largest_move_of_a_host_atom_Å": 0.44, "percent_of_the_trapped_carrier_on_the_guest": 0}, "-1": {"nearest_atoms_Å": {"Zr": [2.48, 2.54], "O": [2.62, 2.7, 2.77, 2.84, 2.85, 2.86, 2.98, 3.03]}, "guest_off_its_site_Å": 0.27, "largest_move_of_a_host_atom_Å": 0.66, "the_cell's_moment_μB": 0, "highest_filled_orbital": {"eV": 3.27, "percent_on_the_guest": 0}, "lowest_empty_orbital": {"eV": 4.32, "percent_on_the_guest": 0}}, "-3": {"is_settled": false, "nearest_atoms_Å": {"Zr": [2.48, 2.57], "O": [2.63, 2.67, 2.8, 2.85, 2.87, 2.91, 2.95]}, "guest_off_its_site_Å": 0.26, "largest_move_of_a_host_atom_Å": 0.61, "the_cell's_moment_μB": 0, "highest_filled_orbital": {"eV": 3.46, "percent_on_the_guest": 0}, "lowest_empty_orbital": {"eV": 4.28, "percent_on_the_guest": 0}}}}, "HSE06": {"moments_and_shares": "Hirshfeld's and Voronoi's, in our DFT code", "nearest_atoms_of_the_replaced_atom_Å": {"Zr": [2.04, 2.15, 2.16], "O": [2.54]}, "by_charge": {"+1": {"nearest_atoms_Å": {"Zr": [2.39, 2.46, 2.51], "O": [2.57, 2.68, 2.75, 2.8, 2.85, 2.89, 2.97]}, "guest_off_its_site_Å": 0.29, "largest_move_of_a_host_atom_Å": 0.41, "the_cell's_moment_μB": 0, "highest_filled_orbital": {"eV": -0.14, "percent_on_the_guest": 2}, "lowest_empty_orbital": {"eV": 5.48, "percent_on_the_guest": 3}}, "0": {"nearest_atoms_Å": {"Zr": [2.4, 2.47, 2.51], "O": [2.59, 2.69, 2.78, 2.82, 2.87, 2.88, 2.98]}, "guest_off_its_site_Å": 0.26, "largest_move_of_a_host_atom_Å": 0.45, "the_cell's_moment_μB": 1, "moment_on_the_guest_μB": 0.02, "highest_filled_orbital": {"eV": 4.4, "percent_on_the_guest": 2}, "lowest_empty_orbital": {"eV": 5.49, "percent_on_the_guest": 1}}, "-1": {"nearest_atoms_Å": {"Zr": [2.49, 2.53], "O": [2.62, 2.69, 2.78, 2.84, 2.85, 2.86, 2.98]}, "guest_off_its_site_Å": 0.27, "largest_move_of_a_host_atom_Å": 0.64, "the_cell's_moment_μB": 0, "highest_filled_orbital": {"eV": 3.79, "percent_on_the_guest": 1}, "lowest_empty_orbital": {"eV": 5.46, "percent_on_the_guest": 2}}, "-2": {"is_settled": false, "nearest_atoms_Å": {"Zr": [2.5, 2.54], "O": [2.65, 2.71, 2.8, 2.83, 2.86, 2.9, 2.98, 3.03]}, "guest_off_its_site_Å": 0.25, "largest_move_of_a_host_atom_Å": 0.65, "the_cell's_moment_μB": 1, "moment_on_the_guest_μB": 0.02, "highest_filled_orbital": {"eV": 4.37, "percent_on_the_guest": 2}, "lowest_empty_orbital": {"eV": 5.55, "percent_on_the_guest": 1}}, "-3": {"is_settled": false, "nearest_atoms_Å": {"Zr": [2.49, 2.57], "O": [2.62, 2.67, 2.8, 2.85, 2.87, 2.92, 2.96, 3.02]}, "guest_off_its_site_Å": 0.26, "largest_move_of_a_host_atom_Å": 0.59, "the_cell's_moment_μB": 0, "highest_filled_orbital": {"eV": 3.94, "percent_on_the_guest": 1}, "lowest_empty_orbital": {"eV": 5.42, "percent_on_the_guest": 2}}}}, "DD-RSH-CAM": {"moments_and_shares": "Hirshfeld's and Voronoi's, in our DFT code", "nearest_atoms_of_the_replaced_atom_Å": {"Zr": [2.04, 2.13, 2.17], "O": [2.54]}, "by_charge": {"+1": {"nearest_atoms_Å": {"Zr": [2.39, 2.47, 2.5], "O": [2.57, 2.67, 2.76, 2.79, 2.85, 2.88, 2.97]}, "guest_off_its_site_Å": 0.3, "largest_move_of_a_host_atom_Å": 0.43, "the_cell's_moment_μB": 0, "highest_filled_orbital": {"eV": -0.11, "percent_on_the_guest": 4}, "lowest_empty_orbital": {"eV": 6.42, "percent_on_the_guest": 3}}, "-1": {"nearest_atoms_Å": {"Zr": [2.49, 2.53], "O": [2.62, 2.69, 2.79, 2.83, 2.84, 2.87, 2.97]}, "guest_off_its_site_Å": 0.27, "largest_move_of_a_host_atom_Å": 0.61, "the_cell's_moment_μB": 0, "highest_filled_orbital": {"eV": 4.15, "percent_on_the_guest": 1}, "lowest_empty_orbital": {"eV": 6.4, "percent_on_the_guest": 3}}, "-2": {"is_settled": false, "nearest_atoms_Å": {"Zr": [2.44, 2.5, 2.53], "O": [2.65, 2.7, 2.81, 2.82, 2.85, 2.9, 2.97, 3.02]}, "guest_off_its_site_Å": 0.25, "largest_move_of_a_host_atom_Å": 0.63, "the_cell's_moment_μB": 1, "moment_on_the_guest_μB": 0.03, "highest_filled_orbital": {"eV": 4.66, "percent_on_the_guest": 3}, "lowest_empty_orbital": {"eV": 6.48, "percent_on_the_guest": 1}}, "-3": {"is_settled": false, "nearest_atoms_Å": {"Zr": [2.44, 2.5, 2.57], "O": [2.62, 2.66, 2.81, 2.85, 2.86, 2.91, 2.96, 3.0]}, "guest_off_its_site_Å": 0.27, "largest_move_of_a_host_atom_Å": 0.57, "the_cell's_moment_μB": 0, "highest_filled_orbital": {"eV": 4.28, "percent_on_the_guest": 1}, "lowest_empty_orbital": {"eV": 6.36, "percent_on_the_guest": 2}}}}}, "structure": {"host": {"relaxed_in": "r²SCAN", "relaxed_by": "our DFT code", "cell": {"a": 5.286, "b": 5.072, "c": 5.097}, "sites": [["Zr", "4a", 0.0306, 0.2335, 0], ["O", "4a", 0.1342, 0.4323, 0.3583], ["O", "4a", 0.2294, 0.9637, 0.7512]], "starting_structure": "a calculated one from the Materials Project"}, "defect_in_r²SCAN": {"supercell_vectors_Å": [[10.572, 0.0, 0.0], [5.286, -10.144, 0.0], [5.286, 0.0, -10.195]], "the_16_nearest_atoms_from_the_guest_by_charge_Å": {"+1": [["Zr", -0.85, 2.16, 0.58], ["Zr", 2.17, -1.04, 0.52], ["Zr", -0.4, -1.04, -2.27], ["O", 0.93, -2.25, -0.84], ["O", -2.51, 0.91, -0.18], ["O", -1.75, -1.92, -0.86], ["O", 1.48, 0.04, 2.37], ["O", -1.23, 0.89, 2.38], ["O", 2.8, 0.74, -0.24], ["O", 0.76, -2.3, 1.73], ["O", 0.83, 2.76, -0.77], ["O", 1.38, 0.05, -2.78], ["Zr", -0.34, -0.87, 2.99], ["O", -1.25, 0.74, -2.77], ["O", -1.91, -1.86, 1.72], ["Zr", -0.68, -3.24, 0.46]], "0": [["Zr", -0.91, 2.11, 0.65], ["Zr", 2.14, -1.08, 0.55], ["Zr", -0.42, -1.08, -2.23], ["O", 0.91, -2.3, -0.8], ["O", -2.56, 0.82, -0.2], ["O", -1.75, -1.98, -0.83], ["O", 1.46, 0.0, 2.42], ["O", -1.26, 0.86, 2.43], ["O", 2.78, 0.71, -0.19], ["O", 0.84, 2.76, -0.75], ["O", 0.74, -2.34, 1.77], ["O", 1.36, 0.0, -2.73], ["O", -1.27, 0.69, -2.76], ["Zr", -0.35, -0.91, 3.03], ["O", -1.92, -1.9, 1.76], ["Zr", -0.69, -3.3, 0.49]], "-1": [["Zr", -0.83, 2.2, 0.6], ["Zr", 2.16, -1.11, 0.54], ["Zr", -0.47, -1.11, -2.24], ["O", 0.92, -2.31, -0.81], ["O", -2.54, 0.9, -0.17], ["O", -1.75, -1.99, -0.81], ["O", 1.49, -0.07, 2.42], ["O", 2.76, 0.67, -0.24], ["O", -1.25, 0.83, 2.43], ["O", 0.76, 2.77, -0.79], ["O", 0.74, -2.36, 1.75], ["O", 1.33, -0.01, -2.75], ["O", -1.29, 0.68, -2.76], ["Zr", -0.35, -0.91, 3.02], ["O", -1.93, -1.9, 1.75], ["O", 0.78, 2.57, 1.88]], "-3, not settled": [["Zr", -0.85, 2.16, 0.69], ["Zr", 2.15, -1.1, 0.57], ["Zr", -0.39, -1.13, -2.27], ["O", 0.95, -2.33, -0.75], ["O", -2.52, 0.88, -0.17], ["O", -1.75, -2.02, -0.81], ["O", 2.76, 0.67, -0.22], ["O", 1.49, -0.08, 2.45], ["O", -1.26, 0.8, 2.5], ["O", 0.77, 2.75, -0.74], ["O", 1.36, 0.02, -2.71], ["O", 0.74, -2.37, 1.79], ["O", -1.29, 0.71, -2.69], ["Zr", -0.35, -0.93, 3.05], ["O", -1.91, -1.91, 1.75], ["O", 0.78, 2.55, 1.94]]}}}, "notes": {"on all the methods": ["Charges from +1 to −3 were calculated, in a supercell of 96 atoms whose images lie 10.6 Å apart. There, at one mean-value k-point, away from Γ, VASP relaxed 90 defect structures with PBEsol, and then, with r²SCAN, the best at each charge that the defect held. A relaxation stops, often at its first step in the second functional, once it is predicted to gain under 4 meV more in the first or 8 meV in the second (16 after its first step), and that gain is counted. One that runs out of steps may have up to 50 meV left. The size correction (after Kumagai and Oba) uses a static permittivity of 22 to 28 by axis. Of the structures in PBEsol, 44 began from random distortions on the reported site, at charges of +1, 0, −1, −2 and −3, and eleven of these came to no usable end. Where PBEsol left other forms near the best there, the lowest few were relaxed in r²SCAN too. Last, one in PBEsol began from the best structure of a nearby charge. That stage, with its finds carried to nearby charges, lowered the first supercell's own state by 0.12 eV at −3. Since the first supercell's size can decide between close structures, one more of them, at a charge of −3, was relaxed in r²SCAN in a larger one too. For the charge −3 such a structure lies 0.41 eV (7% of HSE06's gap) below the earlier choice there, and 0.73 eV below it in the first supercell. It takes that one's place in both cells. A structure that was replaced didn't go on to the hybrids, in which it could be the lower. Each of two sites of O had its own search through the charges. The numbers here are for the site O1, on which the defect costs least in r²SCAN, to within 0.05 eV, at a charge of 0.", "The levels on the other site are only for information, and are from r²SCAN's energies in the first supercell, counted from HSE06's valence-band top. On O2 it costs 0.84 eV more in mid-gap, and has (+1/0) at 4.61 eV; (0/−1) at 4.79 eV.", "Only the nearest neighbours are listed, so longer bonds may be left out.", "An element's sites are numbered in the order in which the structure lists them.", "Every value leaves out spin–orbit coupling, which in r²SCAN hardly changes the host's gap.", "The host was relaxed with its symmetry kept. On a coarser k-mesh that both codes took, VASP's gap with the supercell's PAW files differs from our DFT code's in HSE06 by +0.004 eV (+0.1%), and in DD-RSH-CAM by +0.013 eV (+0.2%).", "DD-RSH-CAM's share of exact exchange comes from the electronic permittivity in r²SCAN, and wasn't made self-consistent. Fitted to the screening in the random-phase approximation on r²SCAN's bands, its inverse range is 1.49 Å⁻¹.", "The search can still miss a lower structure. In 91 settled defects of a random sample, twelve further random starting structures at each charge that they held lowered the least energy at some Fermi level by over 0.1 eV in 11, in r²SCAN's first supercell. The median of those falls was 0.4 eV (17% of the gap), and the largest 1.9 eV. Counting unstable charges too, 27 of 424 states fell by over 0.1 eV. This record's values include no such further random structures.", "At a charge of −3, the stage with random starts replaced the search's earlier state, for a gain of under 0.5 eV. That earlier state may not have gone on to any larger supercell or hybrid, where it could be the lower. ", "To scale any error here, 0.1 eV is 1.8% of this crystal's gap in HSE06. The tests and other runs of ours that the methods' notes cite mostly used earlier builds of the programs."], "on r²SCAN": ["Aligned by the mean electrostatic potential, HSE06's valence-band top lies 0.73 eV below r²SCAN's, and its conduction-band bottom 0.38 eV above r²SCAN's, whose gap is 4.39 eV with the supercell's settings. Unless it is said below, a deep level stays put while those edges move, so its depth changes by that edge's shift.", "With r²SCAN, VASP also relaxed the states that are stable or nearly so in a larger supercell, of 192 atoms whose images lie 14.4 Å apart, and corrected them likewise. That changed their energies by +0.03 eV at +1, 0.00 eV at 0 with the electron trapped, +0.10 eV at −1 and +0.23 eV at −3. The results include those changes, while the structures and the relaxation that follows a capture are the first cell's. Any other charge takes the change of the nearest one that was repeated without a trapped carrier, or of that one's earlier structure where the larger cell chose another. Counting from the valence-band top, and with the structures that the larger cell chose, the first cell alone gave (+1/0) at 4.78 eV; (0/−1) at 4.93 eV; (−1/−3) unsettled at 5.10 eV.", "At the level (+1/0) the electron is localised on a single Zr (one with 1 Cl and 6 O neighbours). Its energy is taken from the orbital that it fills, in the distorted cell with that orbital empty, since r²SCAN would spread it out, and moves with the conduction-band bottom from r²SCAN to HSE06. The level (0/−1) isn't settled, since if the localised electron comes out too deep, it comes out too near the conduction band. The crossing (+1/−1) doesn't depend on that, and lies 4.89 eV above the valence-band top.", "At a charge of +1, it has 3 Zr at 2.39 to 2.52 Å and 6 O at 2.57 to 2.90 Å, where O had 3 Zr at 2.04 to 2.16 Å and 6 O at 2.54 to 3.00 Å, and lies 0.3 Å off the site. At a charge of 0 the defect has the localised electron. 52% of its orbital is on one Zr, with 9% on another Zr nearby. The first Zr's 6 bonds to O, of 2.04 to 2.23 Å, change by between −0.03 and +0.10 Å, and its bond to Cl, of 2.39 Å, hardly changes.", "At a charge of 0 the defect can capture a hole from the valence-band top, which frees 4.75 eV. The atoms then move, by 1.5 amu^½ Å in mass-weighted distance, and give 0.69 eV to phonons, so the emission peaks at 4.06 eV. Of that relaxation, 0.26 eV is the correction for the cell's size, mostly for the ions' polarisation beyond it. The motion and its forces are only those within the cell. By the forces that set off that motion, the phonons' mean energy is 69 meV, and so the Huang–Rhys factor is 10. That makes the band 0.51 eV wide at half its height in the cold, and 0.55 eV at 300 K. The two states' parabolas cross 6.0 eV up, which is the classical barrier to capture without light. Any error in HSE06's gap passes into these energies. Stiff modes rule the phonons' mean energy, so the Huang–Rhys factor is a lower bound. The hole is taken from its band's edge, though by this method it first traps itself in this crystal, by 0.52 eV, which would lower the zero-phonon line by as much. In our tests of an earlier version of this method in GaN, emission peaks were 0.15 to 0.9 eV too low, or 4 to 26% of its gap.", "These further numbers aren't settled. A state at a charge of −2 isn't counted, since this method can't put a further, loosely held electron on the same footing as the trapped first one. If it is counted, then by r²SCAN's own states, at +1, 0, −1, −2 and −3, without the trapped one, the metastable (−2/−3) lies 0.49 eV below the conduction-band bottom. A carrier in a wide orbital is counted from its band edge there, and moves with it from r²SCAN to HSE06. The energy of so spread an electron depends on the cell. At its one k-point, the perfect crystal's lowest empty level lies 0.04 eV above the conduction-band bottom.", "At a charge of −3, but for the move of the conduction-band bottom to HSE06's, electrons are bound hardly more deeply than in the perfect crystal, if at all, and may lie on the host. So that charge isn't counted. By this method an electron also traps itself in the perfect crystal, by perhaps 0.28 eV, so no more than the rest of its depth binds it to the defect. Whether a charge more negative than −1 is stable isn't known, since that turns on an energy that this method can't give.", "These numbers aren't settled, and are only for information. With the Fermi level at the valence-band top, the formation energy came out at 18.23 eV at a charge of −3. Counted from the valence-band top, the runs put the level (0/−1) at 5.03 eV and the level (−1/−3) at 5.17 eV.", "Cl₂ and O₂ are taken as no richer than at 1000 K and 1 bar, and all else is at 0 K. With the Fermi level less than 1.89 eV above the valence-band top its energy is below zero, so it would form until it had pushed the Fermi level back.", "The supercell's shape and volume were held, and the strain around this Cl reaches its images, so the formation energies may be too high or too low.", "The charge 0 is stable by only 0.14 eV, which is within this method's error, so it may not be stable at all. HSE06 often makes so wide a gap too narrow, by a few tenths of an eV or, in the widest, by over 2 eV, so levels may lie further from one edge or both than is given, and one just inside the true gap may be missed. The edges' error also passes into the formation energies of charged states, and of those with a shallow or localised carrier.", "The chemical potentials rest on energies at 0 K in r²SCAN, by our DFT code, of the elements, the host and any competing phases, each relaxed within its symmetry and searched for lower magnetic states in small cells. Those phases were picked from lists of known and predicted crystals by earlier calculations and learned potentials' estimates, so one may have been missed. Unmeasured cells that seem to be only the host with a little of the guest weren't counted.", "The formation energy depends only on the difference between the two chemical potentials, and other pairs may give the same.", "Between the charges +1 and −1 this Cl's Bader charge changes by only 0.02 e, so the carriers that make that difference probably lie mostly on the host's atoms.", "Between the charges −1 and −3 this Cl's Bader charge changes by only 0.02 e, so the carriers that make that difference probably lie mostly on the host's atoms."], "on HSE06": ["Our DFT code then relaxed the perfect cell and seven of the defect's structures in HSE06, on the same lattice. The perfect cell's atoms moved by up to 0.02 Å, which gained 0.05 eV, and the defect's structures were given the same moves beforehand. The valence-band top and the gap of 5.53 eV are HSE06's by our DFT code for the crystal's own cell, whose atoms were relaxed likewise, but on a k-mesh and with its symmetry kept. That widened the gap by 0.03 eV.", "The study in r²SCAN has these doubts. At a charge of −3, but for the move of the conduction-band bottom to HSE06's, electrons are bound hardly more deeply than in the perfect crystal, if at all, and may lie on the host. So that charge isn't counted. By this method an electron also traps itself in the perfect crystal, by perhaps 0.28 eV, so no more than the rest of its depth binds it to the defect. Whether a charge more negative than −1 is stable isn't known, since that turns on an energy that this method can't give. The hybrid started only from its structures, so a level beside a charge of −3 isn't settled here either.", "A charge more negative than −1 would be unusual for this defect, and isn't counted. Its last electrons may be trapped on the host's atoms beside it.", "A carrier that is widely spread in r²SCAN isn't shown to be localised in the hybrid. In so small a cell such a hole's exchange with itself and the size correction tend to make its level too deep, and it may really be shallow.", "At each structure's end our DFT code searched for a lower electronic state, with the net spin free. The atoms were held in that search, so it can miss a state that is lower only once they have moved. For the states that count it found none more than 0.03 eV lower.", "With r²SCAN, VASP also relaxed the states that are stable or nearly so in a larger supercell, of 192 atoms whose images lie 14.4 Å apart, and corrected them likewise. That changed their energies by +0.03 eV at +1, 0.00 eV at 0, +0.10 eV at −1 and +0.23 eV at −3. HSE06 wasn't run in that cell, and its energies at those charges are given the same changes. Any other charge takes the change of the nearest one that was repeated without a trapped carrier, or of that one's earlier structure where the larger cell chose another. Where its own electron is spread and not trapped, that state takes the change of the one without it.", "As the Fermi level rises through the gap, the defect's charge seems to go from +1 to 0, then −1, then −2, then −3. (+1/0) lies 4.96 eV above the valence-band top and 0.57 eV below the conduction-band bottom. (0/−1) lies 4.97 eV above the valence-band top and 0.56 eV below the conduction-band bottom. (−1/−2) isn't settled, and came out 5.06 eV above the valence-band top and 0.47 eV below the conduction-band bottom. (−2/−3) isn't settled, and came out 5.45 eV above the valence-band top and 0.08 eV below the conduction-band bottom.", "Counting from the valence-band top, the study from r²SCAN's energies, in HSE06's gap of 5.50 eV on r²SCAN's structure, has (+1/0) at 4.75 eV; (0/−1) unsettled at 5.03 eV; (−1/−3) unsettled at 5.17 eV. That study's energy at a charge of 0 isn't plain r²SCAN's, whose self-interaction tends to spread a carrier. The trapped electron's energy is taken from its orbital, as calculated in the same structure without that carrier. Not all of that study's levels are settled.", "At a charge of +1, it has 3 Zr at 2.39 to 2.51 Å and 6 O at 2.57 to 2.89 Å, where O had 3 Zr at 2.04 to 2.16 Å and 6 O at 2.54 to 3.00 Å, and lies 0.3 Å off the site. At a charge of 0, with one unpaired electron and 43% of the atoms' spin on one Zr, it has 3 Zr at 2.40 to 2.51 Å and 6 O at 2.59 to 2.88 Å, where O had 3 Zr at 2.04 to 2.16 Å and 6 O at 2.54 to 3.00 Å, and lies 0.3 Å off the site.", "The defect's own relaxation in HSE06 gained 0.02 eV at +1, 0.02 eV at 0, 0.03 eV at −1, 0.07 eV at −2 and 0.04 eV at −3. With self-interaction taken out, the study in r²SCAN traps an electron 0.75 eV from the conduction-band bottom, at a charge of 0. Methods can differ by half an eV or more on such a carrier, even on one structure.", "At a charge of 0 the defect can capture a hole from the valence-band top, which frees 4.96 eV. The atoms then move, by 1.6 amu^½ Å in mass-weighted distance, and give 0.78 eV to phonons, so the emission peaks at 4.18 eV. Of that relaxation, 0.25 eV is the correction for the cell's size, mostly for the ions' polarisation beyond it. The motion and its forces are only those within the cell. By the forces that set off that motion, the phonons' mean energy is 68 meV, and so the Huang–Rhys factor is 11. That makes the band 0.54 eV wide at half its height in the cold, and 0.59 eV at 300 K. The two states' parabolas cross 5.6 eV up, which is the classical barrier to capture without light. Any error in HSE06's gap passes into these energies. Stiff modes rule the phonons' mean energy, so the Huang–Rhys factor is a lower bound. This hybrid's light, as it's calculated here, wasn't checked against measurement.", "That near the conduction-band bottom, and at so high a charge, (−2/−3) may not lie in the gap at all, given the error of the correction for the cell's size.", "The charge 0 is stable by only 0.01 eV, which is within this method's error, so it may not be stable at all. HSE06 often makes so wide a gap too narrow, by a few tenths of an eV or, in the widest, by over 2 eV, so levels may lie further from one edge or both than is given, and one just inside the true gap may be missed."], "on DD-RSH-CAM": ["Our DFT code then relaxed the perfect cell and seven of the defect's structures in DD-RSH-CAM, on the same lattice. The perfect cell's atoms moved by up to 0.06 Å, which gained 0.20 eV, and the defect's structures were given the same moves beforehand. The valence-band top and the gap of 6.48 eV are DD-RSH-CAM's by our DFT code for the crystal's own cell, whose atoms were relaxed likewise, but on a k-mesh and with its symmetry kept. That widened the gap by 0.08 eV. DD-RSH-CAM's share of exact exchange falls from 100% at short range to 20% at long range, which is the inverse of the crystal's electronic permittivity, and is half way between at 0.3 Å. Where a band edge is made of d levels whose shell isn't full, DD-RSH-CAM's gap can be far too wide: by 1 to 3 eV in the monoxides from MnO to NiO (Liu et al., 2020, J. Phys.: Condens. Matter 32, 015502). In our tests it is 0.7 eV too wide in TiO₂, whose shell is empty, and in LiCoO₂, whose cobalt has no moment, it is 6.5 eV where HSE06 gives 4.2.", "The study in r²SCAN has these doubts. At a charge of −3, but for the move of the conduction-band bottom to HSE06's, electrons are bound hardly more deeply than in the perfect crystal, if at all, and may lie on the host. So that charge isn't counted. By this method an electron also traps itself in the perfect crystal, by perhaps 0.28 eV, so no more than the rest of its depth binds it to the defect. Whether a charge more negative than −1 is stable isn't known, since that turns on an energy that this method can't give. The hybrid started only from its structures, so a level beside a charge of −3 isn't settled here either.", "A charge more negative than −1 would be unusual for this defect, and isn't counted. Its last electrons may be trapped on the host's atoms beside it.", "At each structure's end our DFT code searched for a lower electronic state, with the net spin free. The atoms were held in that search, so it can miss a state that is lower only once they have moved. For the states that count it found none more than 0.03 eV lower.", "With r²SCAN, VASP also relaxed the states that are stable or nearly so in a larger supercell, of 192 atoms whose images lie 14.4 Å apart, and corrected them likewise. That changed their energies by +0.03 eV at +1, 0.00 eV at 0, +0.10 eV at −1 and +0.23 eV at −3. DD-RSH-CAM wasn't run in that cell, and its energies at those charges are given the same changes. Any other charge takes the change of the nearest one that was repeated without a trapped carrier, or of that one's earlier structure where the larger cell chose another. Where its own electron is spread and not trapped, that state takes the change of the one without it.", "As the Fermi level rises through the gap, the defect's charge seems to go from +1 to −1, then −2, then −3. (+1/−1) lies 5.60 eV above the valence-band top and 0.88 eV below the conduction-band bottom. It takes more than one electron at once, but there the charge 0 lies 0.00 eV higher, so near that a negative U isn't shown. (−1/−2) isn't settled, and came out 5.69 eV above the valence-band top and 0.79 eV below the conduction-band bottom. (−2/−3) isn't settled, and came out 6.08 eV above the valence-band top and 0.40 eV below the conduction-band bottom.", "Counting from the valence-band top, the study from r²SCAN's energies, in HSE06's gap of 5.5 eV, has (+1/0) at 4.75 eV; (0/−1) unsettled at 5.03 eV; (−1/−3) unsettled at 5.17 eV. That puts (+1/0) 0.75 eV below HSE06's conduction-band bottom. That study's energy at a charge of 0 isn't plain r²SCAN's, whose self-interaction tends to spread a carrier. The trapped electron's energy is taken from its orbital, as calculated in the same structure without that carrier. Not all of that study's levels are settled.", "At a charge of +1, it has 3 Zr at 2.39 to 2.50 Å and 6 O at 2.57 to 2.88 Å, where O had 3 Zr at 2.03 to 2.17 Å and 6 O at 2.54 to 3.01 Å, and lies 0.3 Å off the site. At a charge of −2, with one unpaired electron and 46% of the atoms' spin on one Zr, it has 3 Zr at 2.44 to 2.53 Å and 7 O at 2.65 to 2.97 Å, where O had 3 Zr at 2.03 to 2.17 Å and 7 O at 2.54 to 3.01 Å. At a charge of −3, it has 3 Zr at 2.44 to 2.57 Å and 7 O at 2.62 to 2.96 Å, where O had 3 Zr at 2.03 to 2.17 Å and 7 O at 2.54 to 3.01 Å, and lies 0.3 Å off the site.", "The defect's own relaxation in DD-RSH-CAM gained 0.05 eV at +1, 0.06 eV at 0, 0.10 eV at −1, 0.16 eV at −2 and 0.15 eV at −3. With self-interaction taken out, the study in r²SCAN traps an electron 0.75 eV from the conduction-band bottom, at a charge of 0. Methods can differ by half an eV or more on such a carrier, even on one structure.", "The following capture's numbers are only for information, and aren't settled, since one of its two states isn't counted as stable. At a charge of −1 the defect can capture a hole from the valence-band top, which frees 5.60 eV. The atoms then move, by 5.5 amu^½ Å in mass-weighted distance, and give 1.07 eV to phonons, so the emission peaks at 4.52 eV. Of that relaxation, 0.22 eV is the correction for the cell's size, mostly for the ions' polarisation beyond it. The motion and its forces are only those within the cell. By the forces that set off that motion, the phonons' mean energy is 53 meV, and so the Huang–Rhys factor is 20. That makes the band 0.56 eV wide at half its height in the cold, and 0.64 eV at 300 K. The two states' parabolas cross 4.8 eV up, which is the classical barrier to capture without light. Any error in DD-RSH-CAM's gap passes into these energies. This capture is at the level (0/−1), 5.60 eV above the valence-band top and 0.88 eV below the conduction-band bottom. That isn't among the levels above, since the state at a charge of 0 misses being stable by 0.00 eV where it comes nearest. In that state, with one unpaired electron and 46% of the atoms' spin on one Zr, it has 3 Zr at 2.39 to 2.50 Å and 6 O at 2.60 to 2.90 Å, where O had 3 Zr at 2.03 to 2.17 Å and 6 O at 2.54 to 3.01 Å."]}, "run_times": ["HSE06 single point, with a search for lower states, in our DFT code (96 atoms): 512 s on 8 vCPUs (AMD EPYC).", "HSE06 relaxation, with a search for lower states, in our DFT code, 3 runs (96 atoms): 405 to 1,986 s each on 8 vCPUs (AMD EPYC).", "HSE06 band edges of the host in our DFT code (12 atoms): 16 s on 16 vCPUs (AMD EPYC).", "HSE06 relaxation of the host's own cell in our DFT code (12 atoms): 37 s on 8 vCPUs (AMD EPYC).", "HSE06 band edges of the host in our DFT code (12 atoms): 73 s on 8 vCPUs (Intel Xeon).", "HSE06 relaxation, with a search for lower states, in our DFT code, 5 runs (96 atoms): 24 to 31 s each on one H200.", "DD-RSH-CAM single point, with a search for lower states, in our DFT code (96 atoms): 825 s on 8 vCPUs (AMD EPYC).", "DD-RSH-CAM relaxation, with a search for lower states, in our DFT code, 3 runs (96 atoms): 855 to 3,906 s each on 8 vCPUs (AMD EPYC, Intel Xeon).", "DD-RSH-CAM band edges of the host in our DFT code (12 atoms): 26 s on 16 vCPUs (AMD EPYC).", "DD-RSH-CAM relaxation of the host's own cell in our DFT code (12 atoms): 79 s on 8 vCPUs (AMD EPYC).", "DD-RSH-CAM band edges of the host in our DFT code (12 atoms): 36 s on 8 vCPUs (AMD EPYC).", "DD-RSH-CAM relaxation, with a search for lower states, in our DFT code, 5 runs (96 atoms): 32 to 101 s each on one H200.", "HSE06 single point, with a search for lower states, in our DFT code (96 atoms): 13 s on one H200.", "DD-RSH-CAM single point, with a search for lower states, in our DFT code (96 atoms): 26 s on one H200.", "HSE06 single point of a reference in our DFT code, 2 runs (2 atoms): 6 to 10 s each on 8 vCPUs (AMD EPYC).", "r²SCAN single point, with a search for lower states, in our DFT code, 5 runs (96 atoms): 59 to 504 s each on 8 vCPUs (AMD EPYC, Intel Xeon).", "r²SCAN single point of a reference in our DFT code, 2 runs (2 atoms): 4 to 9 s each on 8 vCPUs (AMD EPYC)."]}